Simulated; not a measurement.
{"material": "ScZn on 4H-SiC(0001)", "family": "contacts to silicon carbide", "design": {"semiconductor": "4H-SiC", "face": "(0001)", "contact": "ScZn"}, "name": "ScZn on 4H-SiC(0001)", "semiconductor": "4H-SiC", "semiconductor_face": "(0001)", "contact": "ScZn", "contact_structure": "relaxed from COD 1527719", "contact_space_group": "Pm-3m", "spin": "none, so any magnetic order is left out", "terminating_element": null, "segregated_element": null, "method": "Periodic cells of alternating semiconductor and contact, each with two interfaces and its own orientation of the contact, which takes the strain. The learned potential PET-MAD chose each cell's endings and arrangement. Our DFT code then relaxed all but the semiconductor's middle in r²SCAN (PAW, 480 eV). A barrier joins r²SCAN's Fermi level to the bulk's HSE06 band edges through the electrostatic potential in that middle, with spin–orbit coupling in the valence edge. It is the named face's, and the interface energy is the mean of that face's and the opposite one's. The interface energy is against the bulk semiconductor and the strained contact, whose strain energy is the learned potential's, at the chemical potentials given, which are in the middle of any range that is left free, and against the pure element for any added atoms. That with no reservoir has each cell at the potentials that favour it least, of those that the two crystals allow. A relaxation has settled once its forces are under 0.12 eV/Å and the next step promises under 0.03 eV, or once they are under 0.35 eV/Å and two steps have gained under 0.03 eV.", "check_against_measurements": {"summary": "This method failed its comparison with measurements on such contacts. Against 8 published barriers of cleanly laid or reacted contacts on bare 6H-SiC, it was 0.39 eV off (root mean square), and 0.18 eV too high on average. Seven more, on oxygen-covered 3C-SiC, were 0.71 eV too low. Over all 15, the difference between two contacts was 0.51 eV off, which is worse than the 0.41 eV of predicting none, and had the right sign in only 12 of 23 pairs that differ by 0.2 eV or more. Most compounds, and interface energies, are unchecked. The calculated gaps are 0.11 to 0.14 eV under the measured ones in Hara's thesis (Kyoto University). So these values are this method's, and aren't known to be a real contact's.", "properties": {}}, "notes": ["on this polar face the barrier is rough, as the potential's slope in the semiconductor's middle is followed in a straight line to the face", "every interface is clean and at 0 K; the search lets the outer 3 to 4 Å of each crystal mix, which for a reactive metal can take up most or all of the contact, as that may be only 11 Å thick", "the search is short and can miss the lowest arrangement, and the barriers have no image lowering or band bending", "the k-mesh is shifted to leave out the zone's centre, so states at a band's very edge aren't sampled; a negative barrier means that the Fermi level lies in the band, and its size is rough", "VASP supplied the band edges' small steps from the k-mesh to the true extrema, and the spin–orbit shift", "the search could add or remove outer atoms, so the element that meets the contact needn't be the one that usually ends this face"], "electron_barrier_eV": 1.3, "hole_barrier_eV": 1.84, "hse06_band_gap_eV": 3.14, "interface_energy_J_per_m2": 1.55, "interface_energy_with_no_reservoir_J_per_m2": 1.7, "values_are": "means over the cells", "cells_without_a_result": 0, "barrier_standard_error_eV": 0.19, "barrier_standard_error_is": "from the 0.27 eV by which such a contact's cells usually scatter", "chemical_potentials_against_the_elements_eV": {"Si": -0.36, "C": -0.36, "Sc": -0.43, "Zn": -0.43}, "cells": [{"contact_face": "(111)", "contact_strains_percent": [-2.0, -2.0], "area_angstrom2": 73.7, "formula": "C81Sc25Si84Zn24", "electron_barrier_eV": 1.43, "hole_barrier_eV": 1.71, "interface_energy_J_per_m2": 1.47, "rough_electron_barrier_at_the_opposite_face_eV": 1.23, "k_mesh": [4, 4, 1], "largest_force_eV_per_angstrom": 0.081, "relaxation_settled": true, "thickest_mixed_layer_angstrom": 0.5, "contact_atoms": 49, "contact_atoms_over_3.6_angstrom_from_the_semiconductors": 29, "structure_from_the_learned_potential": {"lattice_angstrom": [[9.227, 0.0, 0.0], [-4.614, 7.991, 0.0], [-4.197, 1.506, 35.905]], "species": ["Sc", "Sc", "Sc", "Sc", "Zn", "Zn", "Zn", "Zn", "Si", "Zn", "Sc", "Sc", "Zn", "Sc", "Sc", "Sc", "C", "C", "C", "C", "C", "C", "C", "C", "C", "Si", "Si", "Si", "Si", "Si", "Si", "Si", "Si", "Si", "C", "C", "C", "C", "C", "C", "C", "C", "C", "Si", "Si", "Si", "Si", "Si", "Si", "Si", "Si", "Si", "C", "C", "C", "C", "C", "C", "C", "C", "C", "Si", "Si", "Si", "Si", "Si", "Si", "Si", "Si", "Si", "C", "C", "C", "C", "C", "C", "C", "C", "C", "Si", "Si", "Si", "Si", "Si", "Si", "Si", "Si", "Si", "C", "C", "C", "C", "C", "C", "C", "C", "C", "Si", "Si", "Si", "Si", "Si", "Si", "Si", "Si", "Si", "C", "C", "C", "C", "C", "C", "C", "C", "C", "Si", "Si", "Si", "Si", "Si", "Si", "Si", "Si", "Si", "C", "C", "C", "C", "C", "C", "C", "C", "C", "Si", "Si", "Si", "Si", "Si", "Si", "Si", "Si", "Si", "C", "C", "C", "C", "C", "C", "C", "C", "C", "Si", "Si", "Si", "Si", "Si", "Si", "Si", "Si", "Si", "C", "C", "C", "C", "C", "C", "C", "C", "C", "Si", "Si", "Si", "Si", "Si", "Si", "Si", "Si", "Si", "Zn", "Zn", "Si", "Sc", "Sc", "Sc", "Sc", "Si", "Zn", "Zn", "Zn", "Zn", "Sc", "Sc", "Sc", "Sc", "Zn", "Zn", "Zn", "Zn", "Sc", "Sc", "Sc", "Sc", "Zn", "Zn", "Zn", "Zn", "Sc", "Sc", "Sc", "Sc", "Zn", "Zn", "Zn", "Zn"], "cartesian_positions_angstrom": [[1.256, 2.523, -14.963], [3.502, 6.412, -14.856], [6.087, 2.267, -14.764], [-1.426, 6.315, -14.766], [8.542, 0.995, -14.202], [1.1, 5.18, -14.108], [3.57, 1.205, -14.056], [5.351, 4.644, -13.801], [5.092, 2.328, -12.324], [4.178, 6.391, -12.22], [0.203, 7.227, -12.287], [2.911, 3.855, -12.267], [-2.401, 5.788, -12.213], [-0.308, 3.738, -12.17], [1.589, 0.709, -12.102], [7.499, 0.919, -11.848], [1.536, 2.676, -10.526], [4.61, 2.681, -10.454], [3.103, 5.306, -10.432], [-0.032, 5.344, -10.441], [4.594, 7.982, -10.438], [-1.548, 7.975, -10.435], [-1.532, 2.662, -10.408], [1.497, 7.964, -10.37], [-3.073, 5.342, -10.322], [1.523, 4.476, -9.823], [3.082, 1.766, -9.819], [4.64, 4.461, -9.788], [0.018, 1.798, -9.769], [3.049, 7.045, -9.75], [-1.567, 4.452, -9.743], [-3.081, 7.084, -9.734], [6.122, 1.792, -9.735], [-0.049, 7.084, -9.695], [3.074, 1.78, -7.914], [1.537, 4.437, -7.911], [4.618, 4.429, -7.888], [0.012, 1.772, -7.883], [3.074, 7.097, -7.871], [6.149, 1.777, -7.865], [-1.533, 4.432, -7.857], [-3.08, 7.113, -7.854], [-0.014, 7.098, -7.836], [3.076, 3.553, -7.265], [7.695, 0.884, -7.247], [0.007, 3.552, -7.248], [1.546, 0.892, -7.243], [4.613, 6.207, -7.238], [1.537, 6.205, -7.238], [4.605, 0.893, -7.238], [6.152, 3.553, -7.232], [-1.55, 6.207, -7.219], [1.538, 6.212, -5.35], [4.611, 0.89, -5.35], [3.075, 3.551, -5.364], [4.613, 6.212, -5.349], [7.691, 0.888, -5.356], [6.151, 3.55, -5.345], [-1.541, 6.213, -5.337], [1.542, 0.891, -5.352], [0.004, 3.551, -5.355], [3.076, 7.101, -4.724], [6.152, 1.775, -4.723], [4.612, 4.437, -4.724], [-3.078, 7.104, -4.721], [0.002, 1.776, -4.725], [-1.537, 4.436, -4.721], [-0.001, 7.102, -4.722], [3.075, 1.779, -4.723], [1.54, 4.436, -4.724], [3.076, 7.103, -2.836], [6.152, 1.776, -2.836], [4.614, 4.44, -2.836], [-3.076, 7.103, -2.836], [0.0, 1.776, -2.836], [-1.538, 4.44, -2.836], [0.0, 7.103, -2.836], [3.076, 1.776, -2.836], [1.538, 4.44, -2.836], [0.0, 0.0, -2.205], [7.69, 2.664, -2.205], [6.152, 5.327, -2.205], [-1.538, 7.991, -2.205], [1.538, 2.664, -2.205], [0.0, 5.327, -2.205], [1.538, 7.991, -2.205], [4.614, 2.664, -2.205], [3.076, 5.327, -2.205], [0.0, 0.0, -0.312], [7.69, 2.664, -0.312], [6.152, 5.327, -0.312], [-1.538, 7.991, -0.312], [1.538, 2.664, -0.312], [0.0, 5.327, -0.312], [1.538, 7.991, -0.312], [4.614, 2.664, -0.312], [3.076, 5.327, -0.312], [3.076, 7.103, 0.312], [6.152, 1.776, 0.312], [4.614, 4.44, 0.312], [-3.076, 7.103, 0.312], [0.0, 1.776, 0.312], [-1.538, 4.44, 0.312], [0.0, 7.103, 0.312], [3.076, 1.776, 0.312], [1.538, 4.44, 0.312], [3.076, 7.103, 2.199], [6.152, 1.776, 2.199], [4.614, 4.44, 2.199], [-3.076, 7.103, 2.199], [0.0, 1.776, 2.199], [-1.538, 4.44, 2.199], [0.0, 7.103, 2.199], [3.076, 1.776, 2.199], [1.538, 4.44, 2.199], [1.538, 6.215, 2.83], [4.614, 0.888, 2.83], [3.076, 3.552, 2.83], [4.614, 6.215, 2.83], [7.69, 0.888, 2.83], [6.152, 3.552, 2.83], [-1.538, 6.215, 2.83], [1.538, 0.888, 2.83], [0.0, 3.552, 2.83], [1.537, 6.215, 4.72], [4.618, 0.89, 4.733], [3.08, 3.559, 4.726], [4.611, 6.214, 4.728], [7.687, 0.892, 4.732], [6.154, 3.548, 4.737], [-1.535, 6.212, 4.73], [1.539, 0.893, 4.73], [-0.004, 3.556, 4.726], [3.068, 7.105, 5.342], [6.152, 1.775, 5.37], [4.621, 4.438, 5.354], [-3.076, 7.1, 5.335], [-0.003, 1.784, 5.346], [-1.54, 4.438, 5.361], [0.006, 7.102, 5.345], [3.082, 1.786, 5.343], [1.535, 4.44, 5.338], [-3.075, 7.1, 7.22], [1.533, 4.437, 7.222], [3.088, 1.796, 7.232], [3.063, 7.103, 7.235], [-0.006, 1.788, 7.239], [0.009, 7.098, 7.24], [4.63, 4.438, 7.256], [-1.544, 4.435, 7.271], [6.152, 1.773, 7.293], [3.079, 0.013, 7.809], [4.611, 7.995, 7.817], [3.075, 5.315, 7.836], [1.542, 2.668, 7.857], [0.003, 5.32, 7.872], [-3.07, 5.339, 7.897], [1.531, 7.983, 7.902], [4.616, 2.672, 7.91], [7.691, 2.663, 7.913], [3.08, 0.028, 9.661], [9.217, 0.009, 9.684], [3.079, 5.299, 9.699], [1.549, 2.666, 9.751], [0.001, 5.306, 9.769], [-3.063, 5.362, 9.847], [7.688, 2.656, 9.856], [4.624, 2.68, 9.857], [1.523, 7.966, 9.863], [3.12, 7.053, 10.312], [-3.061, 7.194, 10.333], [-0.086, 7.071, 10.377], [0.04, 1.758, 10.376], [1.558, 4.434, 10.402], [3.062, 1.762, 10.412], [4.6, 4.499, 10.455], [-1.512, 4.447, 10.489], [6.151, 1.766, 10.517], [3.218, 0.169, 12.421], [0.594, 0.481, 12.424], [3.678, 6.377, 12.546], [1.386, 7.602, 12.602], [-2.941, 5.681, 12.642], [-1.251, 2.68, 12.734], [4.322, 2.819, 12.762], [1.798, 4.637, 12.746], [-0.386, 5.272, 14.035], [1.706, 1.194, 14.464], [3.9, 5.045, 14.541], [6.179, 1.415, 14.612], [3.928, 7.873, 14.963], [-0.724, 7.809, 15.21], [1.546, 3.786, 15.305], [6.4, 4.032, 15.278], [-0.746, 2.439, 16.11], [-3.09, 6.656, 16.168], [4.021, 2.55, 15.957], [1.657, 6.54, 16.009], [3.898, 5.206, 17.239], [6.247, 1.17, 17.267], [-0.662, 5.222, 17.173], [1.637, 1.25, 17.245], [6.23, 3.858, 18.133], [3.964, 7.859, 18.068], [1.591, 3.941, 18.23], [-0.66, 7.854, 18.093], [1.598, 6.559, 19.121], [3.862, 2.515, 18.986], [-2.939, 6.586, 19.044], [-0.643, 2.535, 19.078], [4.001, 5.25, 20.076], [6.152, 1.374, 20.111], [-0.547, 5.155, 20.218], [1.435, 1.107, 20.472]]}, "structure_relaxed_in_r2scan": {"lattice_angstrom": [[9.227, 0.0, 0.0], [-4.614, 7.991, 0.0], [-4.102, 1.576, 36.027]], "species": ["Sc", "Sc", "Sc", "Sc", "Zn", "Zn", "Zn", "Zn", "Si", "Zn", "Sc", "Sc", "Zn", "Sc", "Sc", "Sc", "C", "C", "C", "C", "C", "C", "C", "C", "C", "Si", "Si", "Si", "Si", "Si", "Si", "Si", "Si", "Si", "C", "C", "C", "C", "C", "C", "C", "C", "C", "Si", "Si", "Si", "Si", "Si", "Si", "Si", "Si", "Si", "C", "C", "C", "C", "C", "C", "C", "C", "C", "Si", "Si", "Si", "Si", "Si", "Si", "Si", "Si", "Si", "C", "C", "C", "C", "C", "C", "C", "C", "C", "Si", "Si", "Si", "Si", "Si", "Si", "Si", "Si", "Si", "C", "C", "C", "C", "C", "C", "C", "C", "C", "Si", "Si", "Si", "Si", "Si", "Si", "Si", "Si", "Si", "C", "C", "C", "C", "C", "C", "C", "C", "C", "Si", "Si", "Si", "Si", "Si", "Si", "Si", "Si", "Si", "C", "C", "C", "C", "C", "C", "C", "C", "C", "Si", "Si", "Si", "Si", "Si", "Si", "Si", "Si", "Si", "C", "C", "C", "C", "C", "C", "C", "C", "C", "Si", "Si", "Si", "Si", "Si", "Si", "Si", "Si", "Si", "C", "C", "C", "C", "C", "C", "C", "C", "C", "Si", "Si", "Si", "Si", "Si", "Si", "Si", "Si", "Si", "Zn", "Zn", "Si", "Sc", "Sc", "Sc", "Sc", "Si", "Zn", "Zn", "Zn", "Zn", "Sc", "Sc", "Sc", "Sc", "Zn", "Zn", "Zn", "Zn", "Sc", "Sc", "Sc", "Sc", "Zn", "Zn", "Zn", "Zn", "Sc", "Sc", "Sc", "Sc", "Zn", "Zn", "Zn", "Zn"], "cartesian_positions_angstrom": [[1.138, 2.567, -14.941], [3.399, 6.388, -14.999], [6.111, 2.26, -14.771], [-1.51, 6.259, -14.789], [8.55, 0.874, -14.17], [1.027, 5.221, -14.114], [3.492, 1.244, -14.087], [5.221, 4.647, -13.894], [5.067, 2.351, -12.341], [4.004, 6.397, -12.354], [0.073, 7.264, -12.3], [2.852, 3.835, -12.289], [-2.568, 5.74, -12.266], [-0.397, 3.83, -12.19], [1.541, 0.717, -12.085], [7.476, 0.94, -11.823], [1.544, 2.674, -10.52], [4.622, 2.685, -10.454], [3.105, 5.314, -10.445], [-0.018, 5.347, -10.42], [4.598, 7.996, -10.438], [-1.538, 7.986, -10.431], [-1.521, 2.671, -10.39], [1.496, 7.978, -10.378], [-3.055, 5.336, -10.323], [1.534, 4.477, -9.82], [3.09, 1.772, -9.824], [4.642, 4.471, -9.804], [0.024, 1.808, -9.771], [3.055, 7.049, -9.773], [-1.554, 4.465, -9.728], [-3.068, 7.08, -9.751], [6.118, 1.808, -9.728], [-0.036, 7.087, -9.694], [3.082, 1.786, -7.908], [1.546, 4.438, -7.902], [4.622, 4.433, -7.888], [0.02, 1.777, -7.88], [3.079, 7.098, -7.881], [6.153, 1.781, -7.858], [-1.526, 4.435, -7.843], [-3.075, 7.114, -7.86], [-0.007, 7.102, -7.835], [3.084, 3.556, -7.263], [7.701, 0.884, -7.254], [0.015, 3.554, -7.244], [1.552, 0.893, -7.246], [4.618, 6.21, -7.248], [1.543, 6.208, -7.244], [4.609, 0.895, -7.239], [6.154, 3.559, -7.233], [-1.544, 6.212, -7.222], [1.541, 6.212, -5.349], [4.614, 0.891, -5.348], [3.079, 3.552, -5.358], [4.616, 6.214, -5.351], [7.695, 0.888, -5.356], [6.154, 3.552, -5.342], [-1.538, 6.214, -5.336], [1.546, 0.891, -5.35], [0.008, 3.551, -5.348], [3.079, 7.102, -4.727], [6.155, 1.776, -4.725], [4.614, 4.439, -4.725], [-3.075, 7.104, -4.723], [0.006, 1.776, -4.726], [-1.534, 4.437, -4.722], [0.002, 7.103, -4.724], [3.078, 1.78, -4.724], [1.544, 4.437, -4.725], [3.076, 7.103, -2.836], [6.152, 1.776, -2.836], [4.614, 4.44, -2.836], [-3.076, 7.103, -2.836], [0.0, 1.776, -2.836], [-1.538, 4.44, -2.836], [0.0, 7.103, -2.836], [3.076, 1.776, -2.836], [1.538, 4.44, -2.836], [0.0, 0.0, -2.205], [7.69, 2.664, -2.205], [6.152, 5.327, -2.205], [-1.538, 7.991, -2.205], [1.538, 2.664, -2.205], [0.0, 5.327, -2.205], [1.538, 7.991, -2.205], [4.614, 2.664, -2.205], [3.076, 5.327, -2.205], [0.0, 0.0, -0.312], [7.69, 2.664, -0.312], [6.152, 5.327, -0.312], [-1.538, 7.991, -0.312], [1.538, 2.664, -0.312], [0.0, 5.327, -0.312], [1.538, 7.991, -0.312], [4.614, 2.664, -0.312], [3.076, 5.327, -0.312], [3.076, 7.103, 0.312], [6.152, 1.776, 0.312], [4.614, 4.44, 0.312], [-3.076, 7.103, 0.312], [0.0, 1.776, 0.312], [-1.538, 4.44, 0.312], [0.0, 7.103, 0.312], [3.076, 1.776, 0.312], [1.538, 4.44, 0.312], [3.076, 7.103, 2.199], [6.152, 1.776, 2.199], [4.614, 4.44, 2.199], [-3.076, 7.103, 2.199], [0.0, 1.776, 2.199], [-1.538, 4.44, 2.199], [0.0, 7.103, 2.199], [3.076, 1.776, 2.199], [1.538, 4.44, 2.199], [1.538, 6.215, 2.83], [4.614, 0.888, 2.83], [3.076, 3.552, 2.83], [4.614, 6.215, 2.83], [7.69, 0.888, 2.83], [6.152, 3.552, 2.83], [-1.538, 6.215, 2.83], [1.538, 0.888, 2.83], [0.0, 3.552, 2.83], [1.539, 6.208, 4.715], [4.618, 0.882, 4.725], [3.08, 3.553, 4.719], [4.611, 6.208, 4.72], [7.69, 0.883, 4.725], [6.155, 3.542, 4.731], [-1.534, 6.207, 4.725], [1.539, 0.885, 4.72], [-0.002, 3.55, 4.723], [3.069, 7.095, 5.344], [6.155, 1.765, 5.365], [4.621, 4.435, 5.354], [-3.077, 7.093, 5.332], [-0.001, 1.777, 5.345], [-1.54, 4.432, 5.364], [0.009, 7.094, 5.346], [3.079, 1.78, 5.336], [1.538, 4.434, 5.345], [-3.077, 7.09, 7.206], [1.538, 4.428, 7.229], [3.082, 1.781, 7.209], [3.066, 7.086, 7.231], [-0.0, 1.777, 7.229], [0.011, 7.085, 7.233], [4.629, 4.43, 7.248], [-1.543, 4.426, 7.268], [6.157, 1.756, 7.273], [3.077, 0.0, 7.796], [4.611, 7.984, 7.816], [3.081, 5.302, 7.861], [1.545, 2.655, 7.866], [0.004, 5.309, 7.882], [-3.072, 5.334, 7.9], [1.538, 7.967, 7.905], [4.615, 2.654, 7.883], [7.694, 2.646, 7.906], [3.075, 0.01, 9.634], [9.216, -0.007, 9.675], [3.094, 5.281, 9.735], [1.553, 2.653, 9.762], [0.007, 5.295, 9.782], [-3.061, 5.353, 9.839], [7.695, 2.632, 9.831], [4.626, 2.649, 9.776], [1.539, 7.948, 9.862], [3.134, 7.036, 10.352], [-3.064, 7.198, 10.337], [-0.09, 7.077, 10.384], [0.042, 1.733, 10.399], [1.567, 4.424, 10.426], [3.086, 1.737, 10.399], [4.625, 4.42, 10.472], [-1.518, 4.417, 10.463], [6.131, 1.764, 10.502], [3.146, 0.144, 12.453], [0.622, 0.641, 12.521], [3.704, 6.667, 12.636], [1.278, 7.622, 12.654], [-3.005, 5.562, 12.525], [-1.39, 2.705, 12.72], [4.351, 2.718, 12.814], [1.754, 4.587, 12.801], [-0.473, 5.217, 14.106], [1.678, 1.33, 14.564], [3.87, 5.083, 14.436], [6.144, 1.428, 14.696], [3.948, 7.897, 15.12], [-0.784, 7.862, 15.25], [1.588, 3.932, 15.413], [6.321, 4.095, 15.354], [-0.741, 2.532, 16.049], [-3.057, 6.721, 16.367], [4.031, 2.538, 16.096], [1.578, 6.688, 16.042], [3.843, 5.281, 17.262], [6.318, 1.259, 17.351], [-0.629, 5.231, 17.265], [1.586, 1.365, 17.358], [6.176, 3.943, 18.234], [4.017, 7.871, 18.244], [1.61, 4.008, 18.418], [-0.663, 7.956, 18.021], [1.564, 6.639, 19.151], [3.879, 2.556, 19.07], [-2.876, 6.63, 19.11], [-0.662, 2.628, 19.132], [4.017, 5.339, 20.013], [6.175, 1.435, 20.173], [-0.483, 5.133, 20.322], [1.403, 1.169, 20.468]]}}, {"contact_face": "(111)", "contact_strains_percent": [-0.2, -0.2], "area_angstrom2": 57.4, "formula": "C57Sc21Si60Zn21", "electron_barrier_eV": 1.16, "hole_barrier_eV": 1.97, "interface_energy_J_per_m2": 1.62, "rough_electron_barrier_at_the_opposite_face_eV": 1.87, "k_mesh": [4, 4, 1], "largest_force_eV_per_angstrom": 0.047, "relaxation_settled": true, "thickest_mixed_layer_angstrom": 0.2, "contact_atoms": 42, "contact_atoms_over_3.6_angstrom_from_the_semiconductors": 26, "structure_from_the_learned_potential": {"lattice_angstrom": [[-1.538, 7.991, 0.0], [-6.152, -5.327, 0.0], [3.338, -1.106, 35.242]], "species": ["Zn", "Zn", "Zn", "Sc", "Sc", "Sc", "Zn", "Zn", "Zn", "Sc", "Si", "Si", "Si", "Si", "Sc", "C", "C", "C", "C", "C", "C", "C", "Si", "Si", "Si", "Si", "Si", "Si", "Si", "C", "C", "C", "C", "C", "C", "C", "Si", "Si", "Si", "Si", "Si", "Si", "Si", "C", "C", "C", "C", "C", "C", "C", "Si", "Si", "Si", "Si", "Si", "Si", "Si", "C", "C", "C", "C", "C", "C", "C", "Si", "Si", "Si", "Si", "Si", "Si", "Si", "C", "C", "C", "C", "C", "C", "C", "Si", "Si", "Si", "Si", "Si", "Si", "Si", "C", "C", "C", "C", "C", "C", "C", "Si", "Si", "Si", "Si", "Si", "Si", "Si", "C", "C", "C", "C", "C", "C", "C", "Si", "Si", "Si", "Si", "Si", "Si", "Si", "C", "C", "C", "C", "C", "C", "C", "Si", "Si", "Si", "Si", "Si", "Si", "Si", "Sc", "Zn", "C", "Zn", "Sc", "Zn", "Sc", "Sc", "Zn", "Zn", "Zn", "Sc", "Sc", "Sc", "Zn", "Zn", "Zn", "Sc", "Sc", "Sc", "Zn", "Zn", "Zn", "Sc", "Sc", "Sc", "Zn", "Zn", "Zn", "Sc", "Sc", "Sc"], "cartesian_positions_angstrom": [[-6.087, -1.767, -13.618], [-1.483, -0.875, -12.996], [-4.523, 2.715, -12.775], [-6.539, 0.497, -12.121], [-1.634, 2.112, -11.987], [-4.001, -2.471, -11.981], [-2.993, 4.579, -11.514], [-3.742, 0.384, -11.462], [-6.996, 3.118, -11.38], [-1.627, -0.979, -10.072], [-6.057, -3.135, -9.764], [-1.376, 4.226, -9.74], [-4.83, -1.01, -9.74], [-6.428, 1.324, -9.704], [-4.238, 2.933, -9.556], [-3.109, 1.818, -7.883], [-6.144, -3.518, -7.89], [-4.59, 4.396, -7.875], [-6.144, 1.752, -7.893], [-1.544, -0.885, -7.878], [-4.618, -0.888, -7.861], [-1.528, 4.431, -7.831], [-1.578, 0.906, -7.328], [-3.055, -1.82, -7.298], [-6.146, 3.575, -7.277], [-1.58, 6.224, -7.246], [-4.572, 0.884, -7.24], [-3.068, 3.548, -7.182], [-6.144, -1.768, -7.188], [-1.538, 0.896, -5.382], [-3.069, 3.557, -5.307], [-6.147, -1.776, -5.321], [-1.536, 6.213, -5.35], [-3.08, -1.779, -5.369], [-4.614, 0.886, -5.346], [-6.157, 3.542, -5.369], [-6.158, -3.562, -4.729], [-1.534, 4.444, -4.708], [-4.604, -0.89, -4.721], [-6.153, 1.773, -4.727], [-1.544, -0.881, -4.745], [-3.069, 1.772, -4.727], [-4.62, 4.443, -4.731], [-6.152, -3.552, -2.836], [-1.538, 4.44, -2.836], [-4.614, -0.888, -2.836], [-6.152, 1.776, -2.836], [-1.538, -0.888, -2.836], [-3.076, 1.776, -2.836], [-4.614, 4.44, -2.836], [-4.614, -2.664, -2.205], [-6.152, 0.0, -2.205], [-3.076, 0.0, -2.205], [-4.614, 2.664, -2.205], [0.0, 0.0, -2.205], [-1.538, 2.664, -2.205], [-3.076, 5.327, -2.205], [-4.614, -2.664, -0.312], [-6.152, 0.0, -0.312], [-3.076, 0.0, -0.312], [-4.614, 2.664, -0.312], [0.0, 0.0, -0.312], [-1.538, 2.664, -0.312], [-3.076, 5.327, -0.312], [-6.152, -3.552, 0.312], [-1.538, 4.44, 0.312], [-4.614, -0.888, 0.312], [-6.152, 1.776, 0.312], [-1.538, -0.888, 0.312], [-3.076, 1.776, 0.312], [-4.614, 4.44, 0.312], [-6.152, -3.552, 2.199], [-1.538, 4.44, 2.199], [-4.614, -0.888, 2.199], [-6.152, 1.776, 2.199], [-1.538, -0.888, 2.199], [-3.076, 1.776, 2.199], [-4.614, 4.44, 2.199], [-1.538, 0.888, 2.83], [-3.076, 3.552, 2.83], [-6.152, -1.776, 2.83], [-1.538, 6.215, 2.83], [-3.076, -1.776, 2.83], [-4.614, 0.888, 2.83], [-6.152, 3.552, 2.83], [-1.539, 0.885, 4.73], [-3.072, 3.55, 4.735], [-6.149, -1.768, 4.733], [-1.543, 6.214, 4.734], [-3.078, -1.774, 4.728], [-4.608, 0.89, 4.728], [-6.151, 3.553, 4.726], [-6.155, -3.547, 5.336], [-1.537, 4.44, 5.358], [-4.609, -0.878, 5.354], [-6.15, 1.772, 5.334], [-1.547, -0.891, 5.354], [-3.069, 1.772, 5.357], [-4.611, 4.442, 5.34], [-6.158, -3.544, 7.22], [-6.149, 1.769, 7.218], [-4.61, 4.444, 7.231], [-4.607, -0.869, 7.261], [-1.552, -0.896, 7.264], [-3.064, 1.774, 7.267], [-1.535, 4.437, 7.269], [-7.686, 2.667, 7.813], [-4.622, -2.659, 7.833], [-4.618, 2.667, 7.834], [-6.151, 0.007, 7.876], [-3.076, 5.313, 7.886], [-1.528, 2.662, 7.897], [-3.074, 0.011, 7.923], [-7.681, 2.662, 9.671], [-4.651, -2.653, 9.703], [-4.638, 2.685, 9.709], [-6.151, 0.013, 9.805], [-3.076, 5.292, 9.828], [-1.53, 2.662, 9.833], [-3.07, 0.04, 9.888], [-6.173, 1.807, 10.343], [-4.698, 4.457, 10.35], [-1.468, -0.905, 10.364], [-6.131, -3.6, 10.409], [-4.64, -0.921, 10.428], [-1.495, 4.429, 10.478], [-3.129, 1.903, 10.471], [-2.938, -0.02, 12.366], [-5.233, 3.012, 12.394], [-3.306, 2.129, 12.403], [-1.644, 7.746, 12.482], [-3.203, 5.039, 12.607], [-4.49, -2.403, 12.662], [-1.162, 2.527, 12.778], [-5.999, 0.189, 12.825], [-6.326, 3.434, 14.524], [-1.666, 4.332, 14.77], [-3.286, -0.643, 14.79], [-3.724, 2.228, 14.726], [-2.186, 6.989, 15.243], [-5.362, -2.044, 15.427], [-5.795, 0.667, 16.174], [-1.311, 1.618, 16.156], [-4.167, 4.968, 15.965], [-3.233, -0.231, 17.373], [-6.33, 3.327, 17.277], [-1.69, 4.23, 17.394], [-2.2, 6.888, 18.198], [-3.76, 2.428, 17.953], [-5.3, -1.988, 18.274], [-5.798, 0.704, 19.181], [-1.21, 1.563, 19.159], [-4.27, 5.062, 18.975], [-3.264, -0.381, 20.211], [-6.235, 3.418, 20.234], [-1.822, 4.316, 20.278], [-2.148, 7.03, 21.056], [-3.704, 2.314, 21.026], [-5.461, -1.962, 21.056]]}, "structure_relaxed_in_r2scan": {"lattice_angstrom": [[-1.538, 7.991, 0.0], [-6.152, -5.327, 0.0], [3.381, -1.128, 35.235]], "species": ["Zn", "Zn", "Zn", "Sc", "Sc", "Sc", "Zn", "Zn", "Zn", "Sc", "Si", "Si", "Si", "Si", "Sc", "C", "C", "C", "C", "C", "C", "C", "Si", "Si", "Si", "Si", "Si", "Si", "Si", "C", "C", "C", "C", "C", "C", "C", "Si", "Si", "Si", "Si", "Si", "Si", "Si", "C", "C", "C", "C", "C", "C", "C", "Si", "Si", "Si", "Si", "Si", "Si", "Si", "C", "C", "C", "C", "C", "C", "C", "Si", "Si", "Si", "Si", "Si", "Si", "Si", "C", "C", "C", "C", "C", "C", "C", "Si", "Si", "Si", "Si", "Si", "Si", "Si", "C", "C", "C", "C", "C", "C", "C", "Si", "Si", "Si", "Si", "Si", "Si", "Si", "C", "C", "C", "C", "C", "C", "C", "Si", "Si", "Si", "Si", "Si", "Si", "Si", "C", "C", "C", "C", "C", "C", "C", "Si", "Si", "Si", "Si", "Si", "Si", "Si", "Sc", "Zn", "C", "Zn", "Sc", "Zn", "Sc", "Sc", "Zn", "Zn", "Zn", "Sc", "Sc", "Sc", "Zn", "Zn", "Zn", "Sc", "Sc", "Sc", "Zn", "Zn", "Zn", "Sc", "Sc", "Sc", "Zn", "Zn", "Zn", "Sc", "Sc", "Sc"], "cartesian_positions_angstrom": [[-6.083, -1.782, -13.583], [-1.483, -0.833, -12.98], [-4.519, 2.726, -12.737], [-6.559, 0.53, -12.121], [-1.655, 2.085, -11.997], [-3.943, -2.448, -11.957], [-2.96, 4.583, -11.49], [-3.783, 0.387, -11.446], [-6.991, 3.179, -11.394], [-1.599, -0.927, -10.087], [-6.082, -3.143, -9.745], [-1.393, 4.24, -9.73], [-4.82, -1.008, -9.735], [-6.426, 1.317, -9.685], [-4.222, 2.946, -9.557], [-3.1, 1.819, -7.888], [-6.139, -3.516, -7.885], [-4.587, 4.395, -7.868], [-6.14, 1.754, -7.89], [-1.534, -0.884, -7.887], [-4.621, -0.889, -7.863], [-1.526, 4.428, -7.833], [-1.573, 0.903, -7.326], [-3.048, -1.817, -7.308], [-6.138, 3.579, -7.268], [-1.579, 6.224, -7.24], [-4.567, 0.886, -7.244], [-3.068, 3.547, -7.177], [-6.144, -1.77, -7.18], [-1.538, 0.894, -5.381], [-3.069, 3.555, -5.304], [-6.149, -1.777, -5.316], [-1.537, 6.211, -5.347], [-3.081, -1.779, -5.372], [-4.614, 0.885, -5.347], [-6.159, 3.54, -5.362], [-6.159, -3.564, -4.729], [-1.535, 4.444, -4.708], [-4.603, -0.891, -4.724], [-6.152, 1.771, -4.728], [-1.546, -0.882, -4.744], [-3.068, 1.77, -4.727], [-4.62, 4.444, -4.731], [-6.152, -3.552, -2.836], [-1.538, 4.44, -2.836], [-4.614, -0.888, -2.836], [-6.152, 1.776, -2.836], [-1.538, -0.888, -2.836], [-3.076, 1.776, -2.836], [-4.614, 4.44, -2.836], [-4.614, -2.664, -2.205], [-6.152, 0.0, -2.205], [-3.076, 0.0, -2.205], [-4.614, 2.664, -2.205], [0.0, 0.0, -2.205], [-1.538, 2.664, -2.205], [-3.076, 5.327, -2.205], [-4.614, -2.664, -0.312], [-6.152, 0.0, -0.312], [-3.076, 0.0, -0.312], [-4.614, 2.664, -0.312], [0.0, 0.0, -0.312], [-1.538, 2.664, -0.312], [-3.076, 5.327, -0.312], [-6.152, -3.552, 0.312], [-1.538, 4.44, 0.312], [-4.614, -0.888, 0.312], [-6.152, 1.776, 0.312], [-1.538, -0.888, 0.312], [-3.076, 1.776, 0.312], [-4.614, 4.44, 0.312], [-6.152, -3.552, 2.199], [-1.538, 4.44, 2.199], [-4.614, -0.888, 2.199], [-6.152, 1.776, 2.199], [-1.538, -0.888, 2.199], [-3.076, 1.776, 2.199], [-4.614, 4.44, 2.199], [-1.538, 0.888, 2.83], [-3.076, 3.552, 2.83], [-6.152, -1.776, 2.83], [-1.538, 6.215, 2.83], [-3.076, -1.776, 2.83], [-4.614, 0.888, 2.83], [-6.152, 3.552, 2.83], [-1.539, 0.884, 4.728], [-3.075, 3.549, 4.731], [-6.15, -1.769, 4.73], [-1.544, 6.214, 4.73], [-3.079, -1.775, 4.726], [-4.611, 0.89, 4.725], [-6.153, 3.553, 4.724], [-6.156, -3.547, 5.339], [-1.539, 4.439, 5.353], [-4.609, -0.88, 5.353], [-6.152, 1.774, 5.334], [-1.547, -0.892, 5.356], [-3.072, 1.771, 5.353], [-4.613, 4.441, 5.342], [-6.16, -3.547, 7.22], [-6.151, 1.773, 7.213], [-4.616, 4.444, 7.229], [-4.606, -0.874, 7.256], [-1.551, -0.896, 7.264], [-3.072, 1.772, 7.255], [-1.537, 4.438, 7.252], [-7.685, 2.665, 7.829], [-4.627, -2.66, 7.844], [-4.621, 2.667, 7.836], [-6.151, 0.007, 7.865], [-3.077, 5.308, 7.884], [-1.536, 2.663, 7.885], [-3.074, 0.011, 7.923], [-7.679, 2.661, 9.689], [-4.657, -2.65, 9.715], [-4.64, 2.69, 9.71], [-6.149, 0.017, 9.771], [-3.074, 5.288, 9.816], [-1.544, 2.667, 9.794], [-3.068, 0.039, 9.886], [-6.171, 1.799, 10.374], [-4.699, 4.464, 10.369], [-1.467, -0.919, 10.377], [-6.158, -3.588, 10.437], [-4.653, -0.91, 10.434], [-1.48, 4.427, 10.469], [-3.126, 1.914, 10.466], [-2.936, -0.009, 12.336], [-5.239, 2.986, 12.444], [-3.313, 2.144, 12.406], [-1.672, 7.694, 12.592], [-3.174, 5.035, 12.629], [-4.494, -2.384, 12.751], [-1.166, 2.493, 12.866], [-6.021, 0.16, 12.882], [-6.32, 3.419, 14.576], [-1.661, 4.318, 14.806], [-3.264, -0.661, 14.776], [-3.741, 2.241, 14.762], [-2.174, 6.988, 15.335], [-5.355, -2.05, 15.492], [-5.8, 0.658, 16.215], [-1.352, 1.642, 16.159], [-4.165, 4.941, 15.957], [-3.211, -0.226, 17.388], [-6.356, 3.328, 17.344], [-1.684, 4.243, 17.438], [-2.196, 6.864, 18.274], [-3.752, 2.433, 17.971], [-5.284, -1.938, 18.314], [-5.77, 0.723, 19.209], [-1.187, 1.576, 19.168], [-4.286, 5.061, 18.985], [-3.254, -0.378, 20.198], [-6.221, 3.415, 20.292], [-1.808, 4.328, 20.274], [-2.139, 7.028, 21.075], [-3.672, 2.318, 21.025], [-5.419, -1.957, 21.072]]}}], "notes_on_the_results": {"notes": ["the search could add or remove atoms at the chemical potentials given, as if from a reservoir, and the interface energy includes what that gained; had the two crystals been their only source, with pure elements left over, the same cells would give 1.70 J/m², or less if those elements reacted in turn"]}, "run_times": ["structure search with the learned potential PET-MAD, 2 runs (159 to 214 atoms): 814 to 1,072 s each on 16 vCPUs (AMD EPYC).", "r²SCAN relaxation in our DFT code, 2 runs (159 to 214 atoms): 150 to 258 s each on 16 vCPUs (AMD EPYC).", "r²SCAN single point in our DFT code (214 atoms): 1,113 s on 16 vCPUs (AMD EPYC).", "r²SCAN single point in our DFT code (159 atoms): 124 s on 16 vCPUs (AMD EPYC)."]}